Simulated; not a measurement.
{"formula": "Mg2GeS4", "space_group": "Pnma", "property": "large polarons", "method": {"name": "r²SCAN, by Fröhlich's model and Feynman's solution of it, from the band masses, the Born charges and the vibrations at Γ", "program": "dft", "known_error": "In our tests on six simple semiconductors and halides, the electrons' coupling lay within 20% of the value that follows from measurements in five (listed by Devreese, arXiv:cond-mat/0004497) and was half of it in CuCl (whose measured phonon we took from memory), and holes, edges of d or f bands and compounds of Pb, Bi or Po weren't tested."}, "notes": ["Masses are in electron masses, at the polar phonons' energy from each band edge, and α is the Fröhlich coupling. The model leaves out short-range forces, which can trap a carrier whatever its α.", "Here k is in the reciprocal vectors of the cell that is given.", "The remaining notes are on the crystal's structure and ground state.", "The gap in r²SCAN is typically 20 to 30% too narrow, by our tests."], "structure": {"cell": {"a": 12.83, "b": 7.463, "c": 6.024}, "sites": [["Mg", "4a", 0, 0, 0], ["Mg", "4c", 0.2307, 0.25, 0.4957], ["Ge", "4c", 0.4107, 0.25, 0.913], ["S", "4c", 0.0685, 0.25, 0.744], ["S", "4c", 0.4075, 0.25, 0.2763], ["S", "8d", 0.167, 0.5179, 0.2492]], "relaxed_in": "r²SCAN", "starting_structure": "a calculated one from the Materials Project"}, "values": {"electron_frohlich_coupling": 1.3, "electron_polaron_binding_meV": 60, "electron_polaron_mass_m_e": 0.74, "hole_frohlich_coupling": 1.79, "hole_polaron_binding_meV": 83, "hole_polaron_mass_m_e": 1.6, "mean_longitudinal_polar_phonon_meV": 45}, "ground_state": {"method": "r²SCAN", "program": "dft", "energy_above_hull_meV_per_atom": 0, "magnetic_order": "none"}, "notes_on_the_results": {"notes": ["ε∞ is 4.92 and ε₀ is 9.33, and 1/ε∞ − 1/ε₀, as a mean over directions, is 0.0964. The longitudinal polar modes that screen most lie between 34 and 55 meV.", "Electrons, at a point near k = (0, 0, 0.34): the conductivity mass is 0.58, and α uses ⟨√m⟩² = 0.59. Summed over the polar modes, α is 1.30, and with a mean phonon of 45 meV the length √(ħ/2mω) is 12.0 Å. The polaron is bound by 59.7 meV, and its mass is 0.74.", "Holes, at Γ: the conductivity mass is 1.1, and α uses ⟨√m⟩² = 1.1. Summed over the polar modes, α is 1.79, and with a mean phonon of 45 meV the length √(ħ/2mω) is 8.6 Å. The polaron is bound by 83.0 meV, and its mass is 1.6."]}, "run_times": {"this_property": ["r²SCAN DFPT Γ-point phonons, permittivity and Born charges with their ground state (28 atoms, 36 k-points, further k-points of its own for the field's response): 2.9 min on 16 vCPUs (AMD EPYC).", "r²SCAN single point with band energies, 2 runs (28 atoms, 18 k-points): 15 s (bands at 56 k-points) and 25 s (bands at 106 k-points) on 16 vCPUs (AMD EPYC).", "r²SCAN single point with band energies (28 atoms, 18 k-points, bands at 1 k-point): 27 s on 4 vCPUs (AMD EPYC).", "Together these used 58 vCPU-minutes."]}}